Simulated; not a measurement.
{"formula": "CdCO3", "space_group": "R-3c", "property": "relaxed structure and ground state", "method": {"name": "B3LYP", "program": "dft", "in_general": "The crystal is relaxed with density functional theory in a plane-wave PAW code, using B3LYP, a hybrid functional that was fitted to molecules, with a fifth of exact exchange, with spin. DFT starts from a learned potential's guess (PET-MAD or PET-OMat) where that lies near the starting structure, and from the starting structure too where the guess goes far. A few collinear magnetic orders are tried wherever a moment survives, and the relaxation keeps the starting symmetry unless such an order lowers it. All this is at 0 K, for perfectly ordered crystals, without zero-point energy, spin–orbit coupling, a Hubbard U or long-range dispersion forces. Here r²SCAN relaxes each crystal first and searches its magnetic orders. B3LYP then relaxes it again on a coarser k-mesh, and its energy is corrected to the usual mesh by the change that r²SCAN shows between the two. In HSE06, where we tested it, that leaves an error of about 2 meV per atom in an insulator, and up to 20 in a metal. Where both functionals give a crystal no moments and a gap of over 0.15 eV, and r²SCAN shows that the coarser mesh displaces its structure, that is corrected in the same way."}, "structure": {"cell": {"a": 4.979, "c": 16.665}, "sites": [["Cd", "6b", 0, 0, 0], ["C", "6a", 0, 0, 0.25], ["O", "18e", 0.258, 0, 0.25]], "relaxed_in": "B3LYP", "starting_structure": "a measured one from the Crystallography Open Database", "before_relaxation": {"space_group": "R-3c", "cell": {"a": 4.92, "c": 16.298}, "sites": [["Cd", "6b", 0, 0, 0], ["C", "6a", 0, 0, 0.25], ["O", "18e", 0.2614, 0, 0.25]]}}, "values": {"volume_Å3_per_atom": 11.93, "density_g_per_cm3": 4.8, "formation_energy_eV_per_atom": -1.455, "band_gap_eV": 4.76, "least_direct_gap_eV": 5.71, "magnetic_order": "none"}, "measured": ["Measured at an unlisted temperature: a = 4.920 Å and c = 16.298 Å (American Mineralogist 46, 1283, 1961; COD 9000100). The relaxed volume is 4.7% larger. In the measured cell, the relaxed fractional coordinates put every atom within 0.02 Å of its measured place."], "notes_on_the_results": {"notes": ["Relaxed CdCO₃: space group R-3c, 10 atoms in the primitive cell, 11.93 Å³ per atom, 4.80 g/cm³", "Neighbours: Cd has 6 O at 2.33 Å [CdO₆ octahedron]. C has 3 O at 1.28 Å. O has 1 C at 1.28 Å and 2 Cd at 2.33 Å. The shortest Cd–Cd distance is 4.00 Å.", "Formation energy: −1.455 eV per atom, from hcp Cd (space group P6_3/mmc), graphite (space group P6_3/mmc) and O₂ molecules.", "Magnetism: no moments.", "r²SCAN had relaxed the crystal to 11.50 Å³ per atom.", "Band gap (B3LYP): 4.76 eV, indirect, from the zone-boundary point k = (0, 0.5, 1) to Γ. The least direct gap is 5.71 eV, at Γ. On this structure r²SCAN's gap is 3.23 eV, and its least direct gap is 4.22 eV. Here k is in the reciprocal axes of the conventional cell."]}, "run_times": {"this_calculation": ["r²SCAN single point, 4 runs (10 atoms): from 3 s (25 k-points) to 12 s (108 k-points, spin-polarised) on 4 vCPUs (AMD EPYC), summing to 26 s.", "r²SCAN relaxation (10 atoms, 108 k-points, 5 steps): 13 s on 4 vCPUs (AMD EPYC).", "B3LYP relaxation (10 atoms, 25 k-points, 4 steps): 21 s on 16 vCPUs (AMD EPYC).", "r²SCAN single point with band energies, 2 runs (10 atoms, 108 k-points): 4 s (bands at 31 k-points) and 8 s (bands at 90 k-points) on 4 vCPUs (AMD EPYC).", "B3LYP single point with band energies (10 atoms, 50 k-points, bands at 2 k-points): 9 s on 16 vCPUs (AMD EPYC).", "Together these used 11 vCPU-minutes."]}}